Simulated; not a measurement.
{"formula": "MnGe3I8", "space_group": "R-3m", "property": "magnetic ground state among collinear orders", "method": {"name": "r²SCAN+U+rVV10 (U = 1.7 eV on Mn)", "program": "dft", "known_error": "On oxides and halides with a U in our tests, it told rightly whether a magnet has a net moment or is an antiferromagnet in 158 of 184, missed measured ordered moments by 0.3 μB on average, and gave an order to 10 of 11 that really have none. Its competing phases and elements may have used any of our builds. Put on one zero, their energies agreed within 0.13 meV per atom in nine of ten, but about one magnetic run in fifty ended in another state."}, "notes": ["The moments are spins alone, and a site's is that within a sphere whose radius is about 0.4 of its atom's shortest bond.", "The values with spin–orbit coupling rest on a further run, with no atom moved and the spins started along c. All the others leave it out.", "In our tests on five chlorides and bromides, the gap in r²SCAN with a U was up to 1.5 eV too narrow."], "caution": "Some of these results are doubtful; see the notes after them.", "structure": {"cell": {"a": 8.416, "c": 20.736}, "sites": [["Mn", "3a", 0, 0, 0], ["Ge", "9e", 0.5, 0, 0], ["I", "6c", 0, 0, 0.2487], ["I", "18h", 0.163, 0.837, 0.0825]], "relaxed_in": "r²SCAN+U+rVV10 (U = 1.7 eV on Mn)", "starting_structure": "a calculated one from the Alexandria database"}, "values": {"magnetic_order": "antiferromagnetic", "kind_of_order_is_decided_in_this_method": true, "net_moment_μB_per_formula_unit": 0.0, "site_moments_μB": {"Mn": [4.63, -4.63]}, "with_spin_orbit": {"sizes_of_spin_moments_μB": {"Mn": 4.62}}, "without_it_on_the_same_k_points": {"sizes_of_spin_moments_μB": {"Mn": 4.63}}, "list_of_orders": [{"order": "the ground state's order (spins opposed in 2/3 of the Mn–Mn pairs at 8.42 Å and 2/3 at 8.45 Å)", "energy_meV_per_magnetic_atom": -1.4}, {"order": "spins opposed in 2/3 of the Mn–Mn pairs at 8.42 Å and 1/3 at 8.45 Å", "energy_meV_per_magnetic_atom": -1.1}, {"order": "spins opposed in none of the Mn–Mn pairs at 8.42 Å and all at 8.45 Å", "energy_meV_per_magnetic_atom": -1.0}, {"order": "parallel spins", "energy_meV_per_magnetic_atom": 0}]}, "ground_state": {"method": "r²SCAN+U+rVV10", "program": "dft", "energy_above_hull_meV_per_atom": 3}, "notes_on_the_results": {"notes": ["By their coarse meshes of k-points, the list's energies can be several meV off.", "The crystal's relaxation began in space group C2/m with 12 atoms in the primitive cell, and ended within 0.03 Å of the higher symmetry of space group R-3m.", "Spins are opposed in 2/3 of the Mn–Mn pairs at 8.42 Å and in 2/3 at 8.45 Å. The spins form alternating (1 −1 2) layers, 6.0 Å apart. With its spins parallel, the net moment is 5.00 μB per formula unit, which counts the spin outside the spheres too. The spins lie 8.4 Å or more apart and hardly couple, so they would be paramagnetic at all but the lowest temperatures.", "This is the lowest state found from eight collinear starts. The list's distances and energies, per Mn, are from rougher runs with fewer k-points, on the structure relaxed from parallel spins. With the two compared states relaxed and with the full k-points, this state lies 1.3 meV per Mn below parallel spins."]}}